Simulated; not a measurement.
{"formula": "Ge3Ir2S3", "space_group": "R-3", "property": "point defect", "of": {"defect": "Se on S's site", "site": ["S", "18f", 0.0508, 0.596, 0.0958]}, "method": {"name": "r²SCAN supercell at one k-point, searched from several starting structures in PBEsol, corrected for its size, and set against HSE06's band edges", "program": "VASP 6.6.1, with our DFT code for the band edges and the permittivity, and pydefect 0.10.1 for the correction"}, "notes": ["An electron that might trap itself beside it wasn't sought. Only the nearest neighbours are listed, so longer bonds may be left out.", "The remaining notes are on the crystal's structure and ground state.", "The gap in r²SCAN is typically 20 to 30% too narrow, by our tests."], "structure": {"cell": {"a": 11.768, "c": 14.482}, "sites": [["Ge", "18f", 0.0168, 0.1781, 0.3399], ["Ge", "18f", 0.0588, 0.6, 0.6027], ["Ir", "6c", 0, 0, 0.2482], ["Ir", "18f", 0.0004, 0.4987, 0.7528], ["S", "18f", 0.0251, 0.1881, 0.8348], ["S", "18f", 0.0508, 0.596, 0.0958]], "relaxed_in": "r²SCAN", "starting_structure": "a calculated one from the Open Quantum Materials Database"}, "values": {"host_band_gap_eV": 1.59, "stable_charges": [0], "transition_levels": [], "formation_energy_with_fermi_level_at_valence_band_top_eV": {"0": 0.1, "-2": 3.29}, "formation_energy_with_fermi_level_in_mid_gap_eV": 0.1, "growth_for_these_energies": {"favours_the_defect": "most", "chemical_potentials_from_elements_at_0_K_eV": {"Se": -0.23, "S": -0.42}, "in_equilibrium_with": ["solid Ge₃Ir₂Se₃ from the Materials Project"]}}, "ground_state": {"method": "r²SCAN", "program": "our DFT code", "energy_above_hull_meV_per_atom": 0, "magnetic_order": "none"}, "notes_on_the_results": {"notes": ["Charges from +2 to −2 were calculated, in a supercell of 64 atoms whose images lie 11.8 Å apart. There, at one mean-value k-point, away from Γ, VASP relaxed 18 defect structures with PBEsol, and then, with r²SCAN, the best at each charge that the defect held. A relaxation stops, often at its first step in the second functional, once it is predicted to gain under 4 meV more in the first or 8 meV in the second, and that gain is counted. One that runs out of steps may have up to 50 meV left. The size correction (after Kumagai and Oba) uses a static permittivity of 16.6 to 17.0 by axis. Of two sites it is on the one that is lowest at a charge of 0, by 0.01 eV in PBEsol. Its other charges were started only there, and on another site its levels may differ.", "Aligned by the mean electrostatic potential, HSE06's valence-band top lies 0.20 eV below r²SCAN's, and its conduction-band bottom 0.20 eV above r²SCAN's, whose gap is 1.19 eV with the supercell's settings. These values leave out spin–orbit coupling, which hardly changes the ground state's gap. Unless it is said below, a deep level stays put while those edges move, so its depth changes by that edge's shift.", "The defect is neutral at every Fermi level, with no level in the gap. No negative state was found to be stable in the gap (though −2 misses by only 0.01 eV).", "At a charge of 0, it has 2 Ge at 2.45 to 2.61 Å and 2 Ir at 2.47 to 2.50 Å, where S had 2 Ge at 2.37 to 2.57 Å and 2 Ir at 2.40 to 2.44 Å.", "At a charge of −2 it or the atoms near it can rearrange, but the best such structure that was found misses being stable by 0.01 eV where it comes nearest: it has 1 Ge at 2.40 Å and 2 Ir at 2.46 to 2.49 Å, where S had 2 Ge at 2.37 to 2.57 Å and 2 Ir at 2.40 to 2.44 Å (of which 1 Ge is now 3.52 Å away), and one Ge atom has moved 1.0 Å away from the defect's site."], "on_the_method": {"known_error": "This sort of defect wasn't checked systematically, but donors' levels deeper than 0.1 eV were 0.4 eV from measured ones on average, and anion vacancies' 0.6 eV; formation energies were 0.5 eV off for Schottky and Frenkel pairs, nearly all in halides, and a like calculation of neutral oxygen vacancies was 0.8 eV off."}}, "run_times": {"this_property": ["Our DFT code, HSE06 single point with band energies (32 atoms, 32 k-points, bands at 1 k-point): 3.4 min on 32 vCPUs (AMD EPYC).", "Our DFT code, r²SCAN single point with band energies (32 atoms, 32 k-points, bands at 4 k-points): 11 s on 16 vCPUs (AMD EPYC).", "Our DFT code, r²SCAN DFPT Γ-point phonons, permittivity and Born charges with their ground state (32 atoms, 54 k-points, further k-points of its own for the field's response): 12 s on one H100 GPU.", "pydefect, finite-size charge corrections, 14 runs: 1 to 3 s each on 4 vCPUs (AMD EPYC), summing to 30 s.", "Its runs, timed or not, include those on the perfect crystal, and any on an element, but not those behind its hull of competing phases."]}}